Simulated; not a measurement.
{"formula": "CdPtGeO5", "space_group": "C2/c", "property": "point defect", "of": {"defect": "Pt on Ge's site"}, "method": {"name": "r²SCAN supercell at one k-point, searched from several starting structures in PBEsol, corrected for its size, and set against HSE06's band edges", "program": "VASP 6.6.1, with our DFT code for the band edges and the permittivity, and pydefect 0.10.1 for the correction"}, "notes": ["Charges from +2 to −2 were calculated, in a supercell of 80 atoms whose images lie 10.1 Å apart. There, at one mean-value k-point, away from Γ, VASP relaxed 18 defect structures with PBEsol, and then, with r²SCAN, the best at each charge that the defect held. A relaxation stops, often at its first step in the second functional, once it is predicted to gain under 4 meV more in the first or 8 meV in the second, and that gain is counted. One that runs out of steps may have up to 50 meV left. The size correction (after Kumagai and Oba) uses a static permittivity of 9.5 to 16.1 by axis.", "Each charge's spin was chosen at a k-point that splits degenerate levels, and in PBEsol unless another came close there, so a higher one may be the true one. An electron that might trap itself beside it wasn't sought. Only the nearest neighbours are listed, so longer bonds may be left out.", "The remaining notes are on the crystal's structure and ground state.", "The gap of an oxide of Zn, Cd, In or tetravalent Sn in r²SCAN is often half the real one."], "caution": "Some of these results are doubtful; see the notes after them.", "values": {"stable_charges": null, "transition_levels": null, "formation_energy_with_fermi_level_at_valence_band_top_eV": null, "formation_energy_with_fermi_level_in_mid_gap_eV": null}, "structure": {"cell": {"a": 6.69, "b": 8.858, "c": 7.206, "beta": 114.86}, "sites": [["Cd", "4e", 0, 0.3355, 0.25], ["Pt", "4a", 0, 0, 0], ["Ge", "4e", 0, 0.6848, 0.25], ["O", "4e", 0, 0.0933, 0.25], ["O", "8f", 0.1149, 0.2054, 0.6159], ["O", "8f", 0.1835, 0.4458, 0.9252]], "relaxed_in": "r²SCAN", "starting_structure": "a calculated one from the Alexandria database"}, "ground_state": {"method": "r²SCAN", "program": "our DFT code", "energy_above_hull_meV_per_atom": 38, "magnetic_order": "none"}, "notes_on_the_results": {"notes": ["The band edges are HSE06's, by our DFT code, 2.4 eV apart. Aligned by the mean electrostatic potential, HSE06's valence-band top lies 0.92 eV below r²SCAN's, and its conduction-band bottom 0.48 eV above r²SCAN's, whose gap is 0.97 eV with the supercell's settings. These values leave out spin–orbit coupling, which widens the ground state's gap by 0.07 eV. Unless it is said below, a deep level stays put while those edges move, so its depth changes by that edge's shift.", "The defect's levels aren't settled, since not every starting structure settled in the search for a distortion that traps a hole there.", "What follows is what came out all the same, and none of it is settled. As the Fermi level rises through the gap, the defect's charge goes from 0 to −1, then −2. (0/−1) lies 0.81 eV above the valence-band top and 1.56 eV below the conduction-band bottom. (−1/−2) lies 1.78 eV above the valence-band top and 0.59 eV below the conduction-band bottom.", "At a charge of 0, it has 5 O at 1.92 to 2.29 Å, where Ge had 4 O at 1.77 Å, and lies 0.6 Å off the site. At a charge of −1, with one unpaired electron and 75% of the atoms' spin on one Pt and one O, it has 5 O at 1.95 to 2.18 Å, where Ge had 4 O at 1.77 Å, and lies 0.6 Å off the site, and 3 O atoms have moved 0.8 to 0.9 Å off their sites. At a charge of −2, it has 5 O at 1.97 to 2.40 Å, where Ge had 4 O at 1.77 Å, and lies 0.7 Å off the site, and 3 O atoms have moved 0.8 to 0.9 Å off their sites.", "Formation energy, not settled: 2.17 eV with the Fermi level in mid-gap (2.54 eV at the valence-band top and 0.40 eV at the conduction-band bottom), with chemical potentials, counted from the elements at 0 K, of −1.23 eV for Pt and −4.68 eV for Ge, in equilibrium with solid GeO₂ from the Materials Project, solid Cd₂Ge₃O₈ from Alexandria, solid Cd₂Pt₃O₈ (structure by analogy) and solid CdPt₃O₆ from the Materials Project. By these energies the crystal can't form from O₂ at 1000 K and 1 bar (−1.10 eV for O), so, of the growths that its competing phases allow, the one that needs the least of that gas is taken, whether or not it is the best. These energies put the crystal 38 meV per atom above its competing phases of other formulas, so it is taken as level with them, which narrows the chemical potentials' range or fixes them.", "At a charge of 0 the defect can capture an electron from the conduction-band bottom, which frees 1.56 eV. Its luminescence isn't settled, since its levels aren't, so these numbers are only for information. The atoms then move, by 18.9 amu^½ Å in mass-weighted distance, and give 0.26 eV to phonons, so the emission peaks at 1.30 eV. Of that relaxation, 0.14 eV is the correction for the cell's size, mostly for the ions' polarisation beyond it. The motion and its forces are only those within the cell. By the forces that set off that motion, the phonons' mean energy is 50 meV, and so the Huang–Rhys factor is 5.2. That makes the band 0.27 eV wide at half its height in the cold, and 0.31 eV at 300 K. The two states' parabolas cross 1.7 eV up, which is the classical barrier to capture without light. Any error in HSE06's gap passes into these energies.", "Where Pt has a partly filled d or f shell, its levels are less sure, since r²SCAN misplaces such a shell. Not every starting structure settled in the search for a distortion that traps a hole at a charge of 0, so a lower state at a charge of +1 may have been missed."], "on_the_method": {"known_error": "This sort of defect wasn't checked systematically, but donors' levels deeper than 0.1 eV were 0.4 eV from measured ones on average, and anion vacancies' 0.6 eV; formation energies were 0.5 eV off for Schottky and Frenkel pairs, nearly all in halides, and a like calculation of neutral oxygen vacancies was 0.8 eV off."}}, "run_times": {"this_property": ["Our DFT code, r²SCAN single point (16 atoms, 48 k-points): 11 s on 4 vCPUs (Intel Xeon).", "Our DFT code, HSE06 single point with band energies (16 atoms, 84 k-points, bands at 4 k-points): 83 s on 16 vCPUs (AMD EPYC).", "Our DFT code, r²SCAN single point with band energies (16 atoms, 120 k-points, bands at 4 k-points): 18 s on 4 vCPUs (Intel Xeon).", "Our DFT code, r²SCAN DFPT Γ-point phonons, permittivity and Born charges with their ground state (16 atoms, 144 k-points, further k-points of its own for the field's response): 2.0 min on 16 vCPUs (AMD EPYC).", "pydefect, finite-size charge corrections, 19 runs: 2 to 3 s each on 4 vCPUs (Intel Xeon), summing to 42 s.", "Its runs, timed or not, include those on the perfect crystal, and any on an element, but not those behind its hull of competing phases."]}}